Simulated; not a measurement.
{"formula": "SrS3", "space_group": "P-42_1m", "property": "Seebeck coefficient against doping and temperature", "of": {"carriers": "holes"}, "method": {"name": "Boltzmann equation at a constant relaxation time, on HSE06's bands with spin–orbit coupling, as our own script fitted them to its levels and r²SCAN's", "program": "The DFT code and BoltzTraP2 26.3.1"}, "notes": ["BoltzTraP2 interpolated the bands from 208 k-points that symmetry leaves distinct, and misses further points near the edges by about 1 meV.", "Each mass is that of one parabolic band with as many holes and the same conductivity or Seebeck coefficient.", "The values without an axis are for grains of all orientations side by side.", "While one sign of carrier conducts, the coefficient depends on how the relaxation time changes with energy, and not on its length. The second set of values has scattering in proportion to the density of states, which in doped crystals missed measurements by more, nearly always falling short, and sometimes had the wrong sign.", "Doping only moves the Fermi level in the static crystal's bands, which is crude at 10²¹ per cm³. Phonon drag and polarons are left out, and whether the crystal can be so doped or so heated isn't calculated.", "The remaining notes are on the crystal's structure and ground state.", "The gap in r²SCAN is typically 20 to 30% too narrow, by our tests."], "caution": "Some of these results are doubtful; see the notes after them.", "structure": {"cell": {"a": 6.752, "c": 3.961}, "sites": [["Sr", "2a", 0, 0, 0], ["S", "2c", 0, 0.5, 0.1936], ["S", "4e", 0.1846, 0.6846, 0.4734]], "relaxed_in": "r²SCAN", "starting_structure": "a calculated one from the Materials Cloud three-dimensional crystals database, as copied in the data set Massive Atomic Diversity"}, "values": {"net_doping_per_cm3": [1e+18, 1e+19, 1e+20, 1e+21], "seebeck_coefficient_microvolt_per_K": {"300 K": [707, 509, 314, 145], "600 K": [799, 601, 403, 210], "900 K": [833, 634, 436, 238]}, "seebeck_coefficient_with_scattering_by_density_of_states_microvolt_per_K": {"300 K": [642, 444, 253, 103], "600 K": [749, 551, 354, 173], "900 K": [799, 601, 403, 211]}, "seebeck_coefficient_by_axis_microvolt_per_K": {"a": {"300 K": [721, 523, 328, 154], "600 K": [810, 612, 414, 218], "900 K": [841, 643, 444, 245]}, "c": {"300 K": [671, 473, 277, 107], "600 K": [754, 556, 358, 168], "900 K": [789, 591, 393, 196]}}, "conductivity_over_relaxation_time_1e18_per_ohm_m_s": {"300 K": [0.011, 0.11, 1.1, 12], "600 K": [0.012, 0.12, 1.2, 13], "900 K": [0.012, 0.12, 1.2, 12]}, "conductivity_over_relaxation_time_by_axis_1e18_per_ohm_m_s": {"a": {"300 K": [0.012, 0.12, 1.2, 14], "600 K": [0.015, 0.15, 1.5, 16], "900 K": [0.015, 0.15, 1.5, 15]}, "c": {"300 K": [0.0094, 0.094, 0.92, 7.6], "600 K": [0.0073, 0.073, 0.72, 6.4], "900 K": [0.0058, 0.058, 0.58, 5.3]}}, "fermi_level_below_the_valence_band_top_eV": {"300 K": [-0.14, -0.08, -0.02, 0.07], "600 K": [-0.34, -0.22, -0.1, 0.04], "900 K": [-0.56, -0.38, -0.2, -0.01]}, "conductivity_mass_in_electron_masses": {"300 K": [2.5, 2.5, 2.5, 2.3], "600 K": [2.3, 2.3, 2.3, 2.2], "900 K": [2.3, 2.3, 2.3, 2.3]}, "seebeck_mass_in_electron_masses": {"300 K": [5.2, 5.2, 5.3, 5.8], "600 K": [5.3, 5.3, 5.3, 5.2], "900 K": [4.6, 4.6, 4.6, 4.4]}, "highest_power_factor_over_relaxation_time_1e10_W_per_m_K2_s": {"300 K": 25, "600 K": 55, "900 K": 68}, "doping_at_that_power_factor_per_cm3": {"300 K": 1e+21, "600 K": 1e+21, "900 K": 1e+21}, "seebeck_coefficient_at_that_power_factor_microvolt_per_K": {"300 K": 145, "600 K": 210, "900 K": 238}, "gap_of_these_bands_eV": 2.58}, "ground_state": {"method": "r²SCAN", "program": "dft", "energy_above_hull_meV_per_atom": 40, "magnetic_order": "none"}, "notes_on_the_results": {"notes": ["The bands are r²SCAN's, corrected by a fit to HSE06's own levels at 50 k-points. Near the edges the fit misses a point that is left out of it by about 2 meV, on average.", "The bands have a gap of 2.58 eV, against a gap of 1.86 eV in r²SCAN with spin–orbit coupling.", "Within 0.3 eV of their top, the valence bands have maxima at Γ (one valley), at Γ (one valley, 0.02 eV lower) and at X (2 valleys, 0.11 eV lower). Valleys with a barrier of under 15 meV between them count as one.", "The highest power factor is sought among the dopings of 10¹⁷ to 10²¹ per cm³ that give the coefficient the carriers' own sign, and leave the Fermi level within 0.5 eV of the gap. At 300, 600 and 900 K it is still rising at one of those limits.", "The remaining notes are on the crystal's structure and ground state.", "Another structure of this formula, one from the Materials Project in space group Aea2, lies 7 meV per atom below the crystal."], "on_the_method": {"known_error": "In our only tests with gaps over 1 eV in r²SCAN, on three oxides and TiCoSb, whose gaps reach 2.2 eV, it fell short of all 14 measured coefficients, typically by a third."}}, "run_times": {"this_property": ["r²SCAN+SOC single point with band energies, 4 runs (8 atoms, 48 k-points): from 9 s (bands at 22 k-points) to 28 s (bands at 123 k-points) on 16 vCPUs (AMD EPYC), summing to 63 s.", "r²SCAN+SOC single point with band energies (8 atoms, 48 k-points, bands at 9 k-points): 17 s on 4 vCPUs (AMD EPYC).", "Gaussian-process model of a hybrid's correction to the bands, 3 runs: 1 to 2 s each on 4 vCPUs (AMD EPYC), summing to 5 s.", "HSE06+SOC single point with band energies, 2 runs (8 atoms, 45 k-points, light settings): 2.2 min (bands at 23 k-points) and 2.2 min (bands at 18 k-points) on 16 vCPUs (AMD EPYC).", "BoltzTraP2, band interpolation and Boltzmann transport (8 atoms, 14 bands, 208 irreducible k-points): 6 s on 4 vCPUs (AMD EPYC).", "BoltzTraP2, band interpolation and search for valleys (8 atoms, 14 bands, 208 irreducible k-points): 3 s on 4 vCPUs (AMD EPYC).", "Together these used 89 vCPU-minutes."]}}